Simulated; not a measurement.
{"formula": "CuZnP", "space_group": "P3m1", "property": "plasma frequency and Fermi velocity", "method": {"name": "r²SCAN", "program": "The DFT code and BoltzTraP2 26.3.1", "known_error": "In our tests on 28 metals, its plasma frequencies missed the measured ones by 13% in the median and were mostly too high, most of all in the magnets Fe and FeSn, at 1.7 and 2.6 times the measured."}, "notes": ["BoltzTraP2 interpolated the bands from 294 irreducible k-points. The sums over the Fermi surface are at 300 K, without spin–orbit coupling. The plasma frequency is Drude's, unscreened. All electrons are taken to have one mean free path λ, which isn't calculated. Correlations that make electrons heavier are left out."], "values": {"plasma_frequency_eV": 3.9, "rms_fermi_velocity_1e5_m_per_s": 7.27, "resistivity_times_mean_free_path_1e-16_ohm_m2": 23.6, "lowest_plasma_frequency_eV": 2.96, "highest_plasma_frequency_eV": 4.3, "resistivity_times_mean_free_path_along_best_axis_1e-16_ohm_m2": 19.6, "resistivity_times_mean_free_path_along_worst_axis_1e-16_ohm_m2": 40.6}, "structure": {"cell": {"a": 3.914, "c": 6.999}, "sites": [["Cu", "1a", 0, 0, 0], ["Cu", "1b", "1/3", "2/3", 0.1583], ["Zn", "1a", 0, 0, 0.3583], ["Zn", "1c", "2/3", "1/3", 0.654], ["P", "1b", "1/3", "2/3", 0.4969], ["P", "1c", "2/3", "1/3", 0.9858]], "relaxed_in": "r²SCAN", "starting_structure": "a calculated one from the Alexandria database"}, "ground_state": {"method": "r²SCAN", "program": "dft", "energy_above_hull_meV_per_atom": 66, "magnetic_order": "none"}, "notes_on_the_results": {"notes": ["The plasma frequency is 4.30 eV in the ab plane and 2.96 along c, with a root mean square of 3.90. On their own k-mesh, these sums have 0.17 states per eV and atom at the Fermi level.", "The resistivity times λ is 19.6 × 10⁻¹⁶ Ω m² in the ab plane and 40.6 along c, with a harmonic mean of 23.6."]}, "run_times": {"this_property": ["r²SCAN single point with band energies, 3 runs (6 atoms, 576 k-points): from 26 s (bands at 101 k-points) to 43 s (bands at 320 k-points) on 4 vCPUs (Intel Xeon), summing to 1.7 min.", "BoltzTraP2, band interpolation and Boltzmann transport, 2 runs (6 atoms, 3 bands): 5 s (101 irreducible k-points) and 6 s (294 irreducible k-points) on 4 vCPUs (AMD EPYC).", "Together these used 7.6 vCPU-minutes."]}}